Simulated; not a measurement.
{"formula": "BiCu3O2(SeO3)2Cl", "space_group": "Pmn2_1", "property": "relaxed structure and ground state", "method": {"name": "PBE+D3", "program": "dft", "in_general": "The crystal is relaxed with density functional theory in a plane-wave PAW code, using PBE+D3, with spin. That is PBE, a GGA functional, with the D3(BJ) correction for dispersion forces. DFT starts from a learned potential's guess (PET-MAD or PET-OMat) where that lies near the starting structure, and from the starting structure too where the guess goes far. A few collinear magnetic orders are tried wherever a moment survives, and the relaxation keeps the starting symmetry unless such an order lowers it. All this is at 0 K, for perfectly ordered crystals, without zero-point energy, spin–orbit coupling or a Hubbard U.", "caveats": ["Spin–orbit coupling, which is left out, may narrow or close this gap. In our tests on 266 insulators with bismuth, pooled over methods from PBE and r²SCAN to hybrids and G₀W₀, it took 0.45 eV off the gap in the median, and up to 1.7."]}, "caution": "Some of these results are doubtful; see the notes after them.", "structure": {"cell": {"a": 6.368, "b": 7.23, "c": 9.711}, "sites": [["Bi", "2a", 0, 0.2494, 0], ["Cu", "2a", 0, 0.7076, 0.0017], ["Cu", "4b", 0.2429, 0.4911, 0.2582], ["Se", "2a", 0, 0.8935, 0.3079], ["Se", "2a", 0, 0.897, 0.6931], ["Cl", "2a", 0, 0.3446, 0.473], ["O", "2a", 0, 0.5094, 0.138], ["O", "2a", 0, 0.5118, 0.866], ["O", "2a", 0, 0.9153, 0.1323], ["O", "2a", 0, 0.9156, 0.8685], ["O", "4b", 0.2104, 0.7493, 0.6653], ["O", "4b", 0.2127, 0.7466, 0.3326]], "relaxed_in": "PBE+D3", "starting_structure": "a measured one from the Crystallography Open Database", "before_relaxation": {"space_group": "Pmmn", "origin_choice": 2, "cell": {"a": 6.354, "b": 9.63, "c": 7.22}, "sites": [["Bi", "2a", 0.25, 0.25, 0.2416], ["Cu", "2a", 0.25, 0.25, 0.7922], ["Cu", "4c", 0, 0, 0], ["Se", "4e", 0.25, 0.557, 0.6096], ["Cl", "2b", 0.25, 0.75, 0.1488], ["O", "4e", 0.25, 0.1113, 0.9941], ["O", "4e", 0.25, 0.1173, 0.5872], ["O", "8g", 0.0409, 0.5836, 0.7552]]}}, "values": {"volume_Å3_per_atom": 14.9, "density_g_per_cm3": 5.36, "formation_energy_eV_per_atom": -0.79, "band_gap_eV": 0.64, "least_direct_gap_eV": 0.7, "magnetic_order": "antiferromagnetic", "net_spin_moment_μB_per_formula_unit": 0.0, "largest_atomic_spin_moment_μB": 0.57}, "measured": ["The calculation began from the structure of COD 9001309 (Pring et al., American Mineralogist 75, 1421, 1990)."], "notes_on_the_results": {"notes": ["Relaxed BiCu₃O₂(SeO₃)₂Cl: space group Pmn2_1, 30 atoms in the primitive cell, 14.90 Å³ per atom, 5.36 g/cm³", "The crystal began in space group Pmmn with 30 atoms in the primitive cell, and lost some of that symmetry.", "Neighbours: Bi has 8 O at 2.30 to 2.74 Å. Cu1 has 4 O at 1.93 to 1.98 Å, 2 Cu at 3.21 Å and 2 Cl at 3.22 Å [CuO₄ square, angles 81 to 97°]. Cu2 has 4 O (2 at 1.94, 1 at 1.98 and 1 at 1.99 Å) and 1 Cl at 2.80 Å [CuO₄Cl square pyramid]. Se1 and Se2 have 3 O at 1.71 to 1.74 Å [SeO₃ trigonal pyramid]. Cl has 4 Cu (2 at 2.80 and 2 at 3.22 Å, the nearest two 67° apart). O1 and O2 have 3 Cu at 1.93 to 1.95 Å and 1 Bi at 2.30 to 2.31 Å. O3, O4, O5 and O6 have 1 Se at 1.71 to 1.74 Å, 1 Cu at 1.97 to 1.99 Å (Se–O–Cu 125 to 126°) and 1 Bi at 2.44 to 2.74 Å. The shortest Cu–Cu distance is 3.09 Å, Cu–Se 3.26 Å and Bi–Cu 3.31 Å.", "The strongest bonds, judged by their lengths, form layers, and the shortest contact between those is Bi–O at 2.73 Å.", "Formation energy: −0.790 eV per atom, from rhombohedral Bi (space group R-3m), fcc Cu (space group Fm-3m), trigonal Se (space group P3_121), Cl₂ molecules and O₂ molecules.", "Magnetism: antiferromagnetic, with no net moment. Spins are parallel out to 3.27 Å, and opposed in all of the Cu1–Cu2 pairs at 3.32 Å. The spins form (012) layers 1.1 to 1.7 Å apart, three up and three down. The moments within atomic spheres, whose radii are about 0.4 of each atom's shortest bond and so grow with it, are Cu1 ±0.56, Cu2 ±0.57, O1 ±0.07, O2 ±0.24, O3 ±0.04, O4 ±0.05, O5 ±0.06, O6 ±0.05 μB.", "This is the lowest state found from 19 collinear starts. On the structure relaxed from parallel spins, rougher runs with fewer k-points give the states these energies in meV per Cu, by the share of Cu–Cu pairs that are opposed: this order (none at 3.18 Å, half at 3.26 Å, half at 6.42 Å, all at 6.53 Å, none at 7.18 Å and all at 7.22 Å), −2.4; none at 3.18 Å, half at 3.26 Å, half at 6.42 Å, none at 6.53 Å, none at 7.18 Å and none at 7.22 Å, −2.3; none at 3.18 Å, half at 3.26 Å, half at 6.42 Å, all at 6.53 Å, all at 7.18 Å and none at 7.22 Å, −2.1; none at 3.18 Å, none at 3.26 Å, all at 6.42 Å, none at 6.53 Å, all at 7.18 Å and all at 7.22 Å, −0.5; parallel, 0; all at 3.18 Å, half at 3.26 Å, half at 6.42 Å, none at 6.53 Å, none at 7.18 Å and none at 7.22 Å, +7.9. With each relaxed and with the full k-points, this state lies 5.9 meV per Cu below parallel spins. The list leaves out further states, from +2.5 up.", "By our own fit to the orders' energies, the couplings compete. So a non-collinear order, which this search leaves out, may be lower on the undistorted crystal, although this order's distortion can make up for that.", "Band gap (PBE+D3): 0.64 eV, indirect. The least direct gap is 0.70 eV. That is in the zone of the magnetic cell, which is twice as large as the crystal's primitive cell and folds its bands. Spin–orbit coupling, which is left out, may narrow or close this gap. In our tests on 266 insulators with bismuth, pooled over methods from PBE and r²SCAN to hybrids and G₀W₀, it took 0.45 eV off the gap in the median, and up to 1.7."], "on_the_method": {"caveats": ["By our own fit to the orders' energies, the couplings compete. So a non-collinear order, which this search leaves out, may be lower on the undistorted crystal, although this order's distortion can make up for that."]}}, "run_times": {"this_calculation": ["The learned potential PET-MAD, first guess at the structure, which DFT may not use (30 atoms): 13 s on 4 vCPUs (AMD EPYC).", "PBE+D3 single point, 6 runs (30 atoms): from 25 s (36 k-points, light settings) to 66 s (36 k-points, spin-polarised, light settings) on 4 vCPUs, summing to 4.0 min.", "PBE+D3 single point, 16 runs (spin-polarised): from 9 s (30 atoms, 36 k-points, light settings) to 39 s (30 atoms, 128 k-points) on 16 vCPUs, summing to 5.4 min.", "PBE+D3 relaxation, 6 runs (spin-polarised): from 26 s (30 atoms, 90 k-points, 2 steps) to 94 s (60 atoms, 24 k-points, 9 steps) on 16 vCPUs, summing to 5.1 min.", "PBE+D3 single point with band energies, 3 runs (60 atoms, 48 k-points, spin-polarised): from 85 s (bands at 6 k-points) to 3.8 min (bands at 64 k-points) on 16 vCPUs, summing to 7.1 min.", "s-dftd3, D3 dispersion energies at several volumes (60 atoms): 1 s on 4 vCPUs (AMD EPYC).", "Together these used 5.0 vCPU-hours."]}}